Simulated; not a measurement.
{"case": "B in place of Si at the interface of NiSi(100) on Si(111)", "method": "The results below are calculated by density functional theory, and not measured. Each follows the name of its functional. The learned potential PET-MAD relaxed 253 starting structures. From its lowest, undistorted sites and displacements of the best, r²SCAN in our DFT code (PAW, 500 eV, Gaussian smearing of 0.1 eV) relaxed 31 to 0.02 eV/Å on a shifted 3×2 k-mesh, and gave the listed sites' values on 6×4. The slab has a dipole correction. Its two ends are held, at the distance that PET-MAD's relaxation or else the clean cell gave, unless r²SCAN's stress across it was over 0.3 GPa and so reset that. HSE06, also in our DFT code, ran on the whole cell at r²SCAN's structures. Its value is its difference from r²SCAN on 3×2, added to r²SCAN's. Taking that on 2×1 instead moves the energies and shifts that are given by up to 0.06 eV. For 5 of HSE06's sites our DFT code warned that a state with a gap or unpaired electrons might lie lower, which wasn't pursued. Band edges are the bulk crystal's in the same functional, placed in the cell by the potential at its atoms. For the lower density, only each region's lowest site, and any undistorted rival of a distorted one, were relaxed again by r²SCAN in a wider cell, with spin where they had it and values on 3×3. The meshes leave a change of under about 0.03 eV between the densities unresolved. A site has spin only where a moment is given. Nothing has spin–orbit coupling.", "check_against_measurements": "This method failed its check against measurements: r²SCAN missed 14 segregation and partition energies at silicides and germanides by 0.46 eV (root mean square), against 0.28 eV for guessing zero, though nearly all of those rest on one study each and about half weren't at equilibrium. Its shifts at the lowest site missed 22 measured changes in the effective barrier, mostly at unknown densities of dopant, by 0.26 eV, against 0.29 eV for guessing no change, and had the right sign for only 11 of the 15 that were 0.1 eV or more. No measurement tested the segregation energy from the semiconductor's interior, which site is lowest, the barriers themselves, or any value in HSE06 or at the lower density.", "numerical_checks": "In 24 cases at contacts, r²SCAN single points in VASP came within 0.08 eV of our DFT code's for one segregation energy each and any shift, and a finer k-mesh moved those by up to 0.04 eV. A longer search found no lower site for that energy but for a form of Se in Si that only a dense sheet can take. A slab thinner by a fifth moved four dopants' energies at one contact by up to 0.07 eV from the semiconductor's interior and 0.13 eV from the metal's.", "limits": "This is one ordered interface at 0 K, with one dopant atom in each cell. It has no steps, dislocations, vacancies, clusters or second phases, which can dominate a real sample, and nothing tests whether so much of the dopant would dissolve.", "interface": "Calculated figures here are r²SCAN's, unless another method is named. NiSi (MnP type, space group Pnma, with a = 5.11, b = 3.35 and c = 5.57 Å before straining) is laid with its (100) face on Si(111), and its [0 0 1] direction along the semiconductor's [1 −1 0]. The semiconductor has r²SCAN's own lattice, and the contact is strained to fit it, by +3.7% along that direction and −0.4% across it. That leaves it under a mean tension of 3.4 GPa, which a relaxed film lacks. That stress lowers a dopant's energy inside the contact by about 0.11 eV for each 5 Å³ that it adds, and does the opposite for one that shrinks the crystal. This orientation was picked because it fits a small cell, and needn't be the one in which a real film grows. The Si ends in a plane of 4 Si (a whole one has 6). The next plane has 6 Ni, and the one over it 4 Si. The bonds from the semiconductor to the contact, up to 1.2 times the sum of the covalent radii, are 22 Si–Ni of 2.15 to 2.81 Å and 8 Si–Si of 2.48 to 2.66 Å. The slab has 29 Å of the semiconductor under 15 Å of the contact. The contact's far face is held on the strained crystal's sites, and is bare. Hydrogen closes every bond of the semiconductor's far face. The learned potential PET-MAD searched over where each crystal ends and how the two lie, with single atoms of Ni and Si added or removed, and r²SCAN relaxed 10 of its lowest structures. The lowest of those was taken. Short anneals with that potential then found no lower arrangement of the same atoms. The search may have missed a lower structure, and kept only abrupt ones, so any mixing or further reaction of the two crystals is left out. The structure wasn't compared with a measured one.", "definitions": "The segregation energy is that of the cell with B on the lowest site found at the interface, less that with it on the lowest found in one side's interior, both in place of Si. It is negative where the dopant prefers the interface, which reaches from about 3.6 Å under the boundary to 3.5 Å over it. The boundary is the height at which Si, below, meets NiSi. The energies in sites count from that lowest site at the interface. Every cell is neutral and has one dopant, so in an interior too the dopants form a sheet. Its carriers can pass to the other side, 1 to 2 nm away, so that reference isn't a bulk crystal's at a set Fermi level. The shift is the doped cell's barrier for electrons less the clean cell's, from the electrostatic potential at the deep atoms of each side, so that it includes any band bending in the first 1 to 2 nm. The barrier for holes changes by as much the other way. A barrier lies between the Fermi level and a band edge of bulk Si, and is negative where the Fermi level is in that band. B was also tried in place of Ni or as an interstitial, with DFT only where the potential put that near the lowest. Sites that replace different atoms are compared at the chemical potentials that the crystals Si and NiSi set.", "warnings": ["In r²SCAN the fit leaves NiSi under a mean tension of 3.4 GPa, which can move a misfitting dopant's energy there by tenths of an eV from a relaxed film's.", "Some of these results are doubtful; see the notes after them."], "dopant_density_in_1e14_per_cm2": 1.3, "segregation_energy_eV": {"from the interior of Si": {"r2SCAN": -0.6, "HSE06": -0.78}, "from the interior of NiSi": {"r2SCAN": -1.1, "HSE06": -1.31}}, "electron_barrier_shift_eV": {"r2SCAN": 0.08, "HSE06": 0.08}, "lowest_site_at_the_interface": {"relaxed_in": "r2SCAN", "place": "the first atomic layer of Si", "sort": "in place of Si", "height_over_the_boundary_A": -0.3, "neighbours": "4 Si at 2.09 to 2.15 Å and 2 Ni at 2.14 to 2.17 Å", "replaces_atom": 113, "largest_move_of_another_atom_A": 0.6}, "partition_energy_eV": {"inside NiSi less inside Si": {"r2SCAN": 0.5, "HSE06": 0.53}}, "barriers_eV": {"r2SCAN": {"clean": {"for electrons": 0.28, "for holes": 0.49}, "doped": {"for electrons": 0.36, "for holes": 0.41}}, "HSE06": {"clean": {"for electrons": 0.46, "for holes": 0.69}, "doped": {"for electrons": 0.54, "for holes": 0.61}}}, "at_a_lower_density_in_r2SCAN": {"dopant_density_in_1e14_per_cm2": 0.65, "segregation_energy_eV": {"from the interior of Si": -0.5, "from the interior of NiSi": -1.15}, "electron_barrier_shift_eV": 0.18, "neighbours_at_the_interface": "4 Si at 2.05 to 2.10 Å"}, "sites": [{"relaxed_in": "r2SCAN", "place": "the interior of Si", "sort": "in place of Si", "height_over_the_boundary_A": -15.9, "neighbours": "4 Si at 2.07 to 2.09 Å", "replaces_atom": 51, "counts_as_the_interface": false, "energy_eV": {"r2SCAN": 0.6, "HSE06": 0.78}, "raises_the_upper_ends_levels_against_the_lowers_by_eV": {"r2SCAN": -0.6}}, {"relaxed_in": "r2SCAN", "place": "the sixth atomic layer of Si", "sort": "in place of Si", "height_over_the_boundary_A": -7.2, "neighbours": "4 Si at 2.07 to 2.08 Å", "replaces_atom": 56, "counts_as_the_interface": false, "energy_eV": {"r2SCAN": 0.31}, "raises_the_upper_ends_levels_against_the_lowers_by_eV": {"r2SCAN": -0.5}}, {"relaxed_in": "r2SCAN", "place": "the third atomic layer of Si", "sort": "in place of Si", "height_over_the_boundary_A": -3.4, "neighbours": "4 Si at 2.04 to 2.10 Å", "replaces_atom": 111, "counts_as_the_interface": true, "energy_eV": {"r2SCAN": 0.01, "HSE06": 0.06}, "electron_barrier_shift_eV": {"r2SCAN": 0.31, "HSE06": 0.35}}, {"relaxed_in": "r2SCAN", "place": "the third atomic layer of Si", "sort": "in place of Si", "height_over_the_boundary_A": -3.4, "neighbours": "4 Si at 2.06 to 2.10 Å", "replaces_atom": 104, "counts_as_the_interface": true, "energy_eV": {"r2SCAN": 0.17}, "electron_barrier_shift_eV": {"r2SCAN": 0.34}}, {"relaxed_in": "r2SCAN", "place": "the second atomic layer of Si", "sort": "in place of Si", "height_over_the_boundary_A": -1.3, "neighbours": "1 Ni at 1.96 Å and 3 Si at 1.98 to 2.04 Å", "replaces_atom": 112, "moved_off_that_site_A": 0.9, "counts_as_the_interface": true, "energy_eV": {"r2SCAN": 0.01, "HSE06": 0.07}, "electron_barrier_shift_eV": {"r2SCAN": 0.15, "HSE06": 0.15}}, {"relaxed_in": "r2SCAN", "place": "the first atomic layer of Si", "sort": "in place of Si", "height_over_the_boundary_A": -0.3, "neighbours": "4 Si at 2.09 to 2.15 Å and 2 Ni at 2.14 to 2.17 Å", "replaces_atom": 113, "largest_move_of_another_atom_A": 0.6, "counts_as_the_interface": true, "energy_eV": {"r2SCAN": 0.0, "HSE06": 0.0}, "electron_barrier_shift_eV": {"r2SCAN": 0.08, "HSE06": 0.08}}, {"relaxed_in": "r2SCAN", "place": "the interior of NiSi", "sort": "in place of Si", "height_over_the_boundary_A": 9.6, "neighbours": "6 Ni at 2.07 to 2.34 Å", "replaces_atom": 168, "counts_as_the_interface": false, "energy_eV": {"r2SCAN": 1.1, "HSE06": 1.31}}], "change_in_an_electrons_potential_energy": {"about": "In r²SCAN, with the dopant on that lowest site: the median over the other atoms in slices of 4 Å, against the deep atoms of Si.", "height_over_the_boundary_A": [-29, -26, -23, -19, -14, -10, -6, -2, 2, 6, 10, 14], "eV": [0.0, 0.0, 0.0, 0.0, 0.0, 0.0, 0.0, -0.01, -0.05, -0.08, -0.08, -0.09]}, "structures": {"about": "Cartesian positions in Å, both relaxed in r²SCAN. The doped one has the lowest site at the interface, and began from PET-MAD's relaxed structure. Atoms count from 1.", "cell": [[0.0, 6.6678, 0.0], [-11.5489, 0.0, 0.0], [0.0, 0.0, 59.4635]], "boundary_z": 37.25, "held_atoms": [1, 2, 8, 9, 15, 16, 22, 23, 29, 30, 36, 37, 43, 44, 45, 46, 47, 48, 172, 176, 177, 178, 188, 192, 193, 194, 204, 208, 209, 210, 220, 224, 225, 226], "clean": ["Si -1.926 3.336 7.995", "Si -0.001 4.447 8.755", "Si 0.000 4.446 11.110", "Si -9.624 5.557 11.896", "Si -9.624 5.556 14.252", "Si -7.699 -0.001 15.038", "Si -7.698 -0.002 17.395", "Si -3.851 0.001 7.995", "Si -1.926 1.113 8.755", "Si -1.925 1.112 11.109", "Si 0.000 2.223 11.896", "Si 0.001 2.222 14.252", "Si -9.623 3.333 15.038", "Si -9.623 3.333 17.395", "Si -9.625 3.336 7.995", "Si -7.700 4.447 8.755", "Si -7.699 4.446 11.110", "Si -5.774 5.557 11.896", "Si -5.774 5.556 14.252", "Si -3.849 -0.001 15.038", "Si -3.848 -0.001 17.395", "Si -0.001 0.001 7.995", "Si -9.625 1.113 8.754", "Si -9.624 1.112 11.109", "Si -7.699 2.223 11.896", "Si -7.699 2.222 14.253", "Si -5.774 3.333 15.038", "Si -5.773 3.333 17.395", "Si -5.776 3.336 7.995", "Si -3.851 4.446 8.755", "Si -3.850 4.446 11.110", "Si -1.925 5.557 11.896", "Si -1.924 5.556 14.253", "Si 0.001 -0.001 15.039", "Si 0.001 -0.001 17.396", "Si -7.700 0.001 7.995", "Si -5.776 1.113 8.754", "Si -5.775 1.112 11.109", "Si -3.850 2.223 11.896", "Si -3.849 2.222 14.252", "Si -1.924 3.333 15.038", "Si -1.923 3.332 17.395", "H -1.925 3.336 6.500", "H -3.851 0.001 6.500", "H -9.625 3.336 6.500", "H -0.001 0.001 6.500", "H -5.775 3.336 6.500", "H -7.700 0.001 6.500", "Si -5.773 1.109 18.181", "Si -5.772 1.109 20.538", "Si -3.848 2.220 21.323", "Si -3.848 2.220 23.680", "Si -1.922 3.327 24.465", "Si -1.921 3.324 26.821", "Si 0.000 4.438 27.602", "Si -0.004 4.434 29.955", "Si -9.640 5.555 30.729", "Si -7.698 4.443 18.182", "Si -7.697 4.443 20.540", "Si -5.771 5.554 21.324", "Si -5.770 5.553 23.682", "Si -3.845 -0.002 24.468", "Si -3.843 -0.001 26.825", "Si -1.919 1.106 27.626", "Si -1.918 1.105 29.992", "Si -11.525 2.216 30.754", "Si -1.923 1.110 18.182", "Si -1.922 1.109 20.540", "Si 0.003 2.220 21.324", "Si 0.005 2.219 23.682", "Si -9.619 3.332 24.468", "Si -9.617 3.333 26.825", "Si -7.693 4.440 27.626", "Si -7.692 4.438 29.992", "Si -5.751 5.550 30.754", "Si -3.848 4.444 18.181", "Si -3.847 4.443 20.538", "Si -1.922 5.553 21.325", "Si -1.921 5.552 23.683", "Si 0.003 -0.003 24.470", "Si 0.004 -0.003 26.828", "Si -9.615 1.109 27.602", "Si -9.611 1.109 29.956", "Si -7.690 2.209 30.774", "Si -9.622 1.110 18.181", "Si -9.621 1.109 20.538", "Si -7.697 2.220 21.325", "Si -7.696 2.219 23.683", "Si -5.772 3.331 24.470", "Si -5.771 3.331 26.828", "Si -3.840 4.443 27.602", "Si -3.836 4.443 29.956", "Si -1.916 5.542 30.774", "Si 0.001 4.443 18.181", "Si 0.002 4.443 20.538", "Si -9.623 5.554 21.323", "Si -9.622 5.554 23.680", "Si -7.696 6.661 24.465", "Si -7.695 6.658 26.821", "Si -5.774 1.105 27.602", "Si -5.779 1.100 29.955", "Si -3.865 2.221 30.729", "Si -5.723 5.563 33.114", "Si -3.809 0.041 33.926", "Si -3.752 0.102 36.298", "Si -1.905 5.570 33.146", "Si -11.536 0.029 33.949", "Si -0.270 6.629 36.321", "Si -9.557 1.092 36.722", "Si -3.871 2.226 33.078", "Si -1.921 3.293 33.814", "Si -2.035 2.797 36.078", "Si -0.111 4.288 36.748", "Ni -4.299 2.377 37.747", "Ni -4.572 5.535 40.180", "Ni -4.883 6.060 42.744", "Ni -4.939 2.685 40.264", "Si -5.640 4.165 38.643", "Si -2.778 2.322 39.476", "Si -3.789 4.122 41.840", "Si -6.638 5.790 41.185", "Ni -4.554 2.147 42.814", "Ni -7.732 4.339 37.552", "Ni -7.701 0.414 38.001", "Ni -7.431 3.785 40.186", "Ni -7.772 4.379 42.744", "Ni -7.734 1.077 40.351", "Si -8.592 2.424 38.637", "Si -5.672 0.736 39.204", "Si -6.658 2.459 41.898", "Si -9.557 4.107 41.176", "Ni -7.460 0.475 42.821", "Si -11.497 2.229 33.114", "Si -9.583 3.375 33.926", "Si -9.526 3.436 36.298", "Si -7.679 2.236 33.146", "Si -5.762 3.363 33.949", "Si -6.045 3.295 36.321", "Si -3.783 4.426 36.722", "Si -9.645 5.560 33.078", "Si -7.696 6.626 33.814", "Si -7.810 6.131 36.078", "Si -5.885 0.954 36.748", "Ni -10.074 5.711 37.747", "Ni -10.347 2.201 40.180", "Ni -10.658 2.727 42.744", "Ni -10.714 6.019 40.264", "Si -11.414 0.832 38.643", "Si -8.553 5.656 39.475", "Si -9.564 0.789 41.840", "Si -0.864 2.457 41.185", "Ni -10.329 5.480 42.814", "Ni -1.957 1.005 37.552", "Ni -1.926 3.748 38.001", "Ni -1.656 0.451 40.186", "Ni -1.997 1.046 42.744", "Ni -1.960 4.411 40.351", "Si -2.818 5.757 38.637", "Si -11.446 4.070 39.204", "Si -0.883 5.793 41.898", "Si -3.782 0.774 41.176", "Ni -1.685 3.809 42.821", "Ni -7.444 3.816 45.297", "Ni -7.772 4.391 47.810", "Ni -7.776 1.056 45.346", "Si -8.560 2.419 43.704", "Si -5.678 0.750 44.392", "Si -6.656 2.450 46.931", "Si -9.545 4.122 46.233", "Ni -7.448 0.480 47.877", "Ni -7.434 3.799 50.319", "Ni -7.769 4.382 52.898", "Ni -7.778 1.063 50.393", "Si -8.561 2.415 48.752", "Si -5.670 0.744 49.481", "Si -6.653 2.451 52.013", "Si -9.540 4.118 51.316", "Ni -7.439 0.478 52.964", "Ni -4.559 5.482 45.276", "Ni -4.886 6.061 47.808", "Ni -4.886 2.722 45.352", "Si -5.673 4.082 43.699", "Si -2.786 2.410 44.392", "Si -3.771 4.124 46.928", "Si -6.659 5.791 46.233", "Ni -4.556 2.151 47.876", "Ni -4.547 5.467 50.323", "Ni -4.881 6.049 52.898", "Ni -4.890 2.730 50.392", "Si -5.669 4.084 48.750", "Si -2.783 2.410 49.483", "Si -3.766 4.118 52.013", "Si -6.653 5.785 51.316", "Ni -4.552 2.145 52.964", "Ni -10.333 2.148 45.276", "Ni -10.661 2.727 47.808", "Ni -10.661 6.056 45.352", "Si -11.448 0.748 43.699", "Si -8.561 5.744 44.392", "Si -9.546 0.790 46.928", "Si -0.884 2.457 46.233", "Ni -10.331 5.485 47.876", "Ni -10.322 2.133 50.323", "Ni -10.656 2.715 52.898", "Ni -10.665 6.064 50.392", "Si -11.443 0.750 48.750", "Si -8.557 5.744 49.483", "Si -9.540 0.784 52.013", "Si -0.879 2.451 51.316", "Ni -10.326 5.479 52.964", "Ni -1.670 0.482 45.297", "Ni -1.997 1.058 47.810", "Ni -2.001 4.390 45.346", "Si -2.786 5.753 43.704", "Si -11.452 4.084 44.392", "Si -0.882 5.784 46.931", "Si -3.770 0.788 46.233", "Ni -1.674 3.814 47.878", "Ni -1.659 0.465 50.319", "Ni -1.994 1.048 52.898", "Ni -2.004 4.397 50.393", "Si -2.786 5.749 48.752", "Si -11.445 4.078 49.481", "Si -0.879 5.785 52.013", "Si -3.766 0.784 51.316", "Ni -1.665 3.812 52.964"], "doped": ["Si -1.926 3.336 8.061", "Si -0.001 4.447 8.821", "Si -0.001 4.443 11.177", "Si -9.625 5.554 11.964", "Si -9.624 5.550 14.322", "Si -7.700 -0.007 15.109", "Si -7.699 -0.010 17.467", "Si -3.851 0.001 8.061", "Si -1.926 1.113 8.820", "Si -1.926 1.109 11.176", "Si -0.001 2.220 11.964", "Si 0.000 2.216 14.322", "Si -9.624 3.327 15.109", "Si -9.624 3.324 17.468", "Si -9.625 3.336 8.061", "Si -7.700 4.447 8.821", "Si -7.700 4.443 11.177", "Si -5.775 5.554 11.964", "Si -5.775 5.550 14.322", "Si -3.850 -0.007 15.109", "Si -3.849 -0.010 17.467", "Si -0.001 0.001 8.061", "Si -9.625 1.113 8.820", "Si -9.625 1.109 11.176", "Si -7.700 2.220 11.964", "Si -7.700 2.217 14.322", "Si -5.775 3.327 15.109", "Si -5.774 3.324 17.468", "Si -5.775 3.336 8.061", "Si -3.851 4.446 8.821", "Si -3.850 4.443 11.177", "Si -1.925 5.554 11.964", "Si -1.925 5.550 14.322", "Si 0.000 -0.007 15.109", "Si 0.000 -0.010 17.468", "Si -7.700 0.001 8.061", "Si -5.776 1.113 8.820", "Si -5.775 1.109 11.176", "Si -3.850 2.219 11.964", "Si -3.850 2.217 14.322", "Si -1.925 3.327 15.109", "Si -1.924 3.324 17.468", "H -1.925 3.336 6.566", "H -3.851 0.001 6.566", "H -9.625 3.336 6.566", "H -0.001 0.001 6.566", "H -5.775 3.336 6.566", "H -7.700 0.001 6.566", "Si -5.775 1.100 18.253", "Si -5.774 1.097 20.611", "Si -3.851 2.208 21.398", "Si -3.851 2.204 23.756", "Si -1.926 3.313 24.540", "Si -1.927 3.307 26.895", "Si -0.004 4.415 27.677", "Si -0.009 4.403 30.030", "Si -9.648 5.529 30.796", "Si -7.699 4.434 18.256", "Si -7.699 4.431 20.615", "Si -5.773 5.542 21.400", "Si -5.772 5.538 23.759", "Si -3.849 -0.016 24.550", "Si -3.849 -0.017 26.910", "Si -1.924 1.090 27.703", "Si -1.922 1.087 30.067", "Si -11.524 2.180 30.830", "Si -1.925 1.101 18.255", "Si -1.924 1.098 20.613", "Si 0.001 2.208 21.400", "Si 0.002 2.205 23.758", "Si -9.621 3.317 24.543", "Si -9.619 3.314 26.900", "Si -7.696 4.420 27.705", "Si -7.697 4.417 30.071", "Si -5.758 5.535 30.833", "Si -3.849 4.434 18.254", "Si -3.849 4.431 20.613", "Si -1.925 5.542 21.402", "Si -1.925 5.539 23.761", "Si 0.000 -0.018 24.549", "Si 0.000 -0.022 26.908", "Si -9.616 1.090 27.677", "Si -9.611 1.084 30.029", "Si -7.706 2.192 30.874", "Si -9.624 1.101 18.254", "Si -9.623 1.098 20.612", "Si -7.698 2.207 21.400", "Si -7.697 2.203 23.759", "Si -5.774 3.316 24.547", "Si -5.774 3.313 26.906", "Si -3.846 4.424 27.685", "Si -3.842 4.423 30.040", "Si -1.918 5.524 30.838", "Si 0.000 4.435 18.255", "Si 0.000 4.432 20.614", "Si -9.624 5.543 21.401", "Si -9.623 5.541 23.759", "Si -7.696 6.647 24.546", "Si -7.693 6.642 26.905", "Si -5.776 1.093 27.700", "Si -5.779 1.094 30.061", "Si -3.855 2.209 30.843", "Si -5.733 5.544 33.190", "Si -3.806 0.003 33.997", "Si -3.769 0.100 36.361", "Si -1.899 5.541 33.201", "Si -11.544 -0.025 34.060", "Si -0.380 6.293 36.408", "Si -9.637 1.096 36.802", "Si -3.858 2.207 33.203", "Si -1.906 3.289 33.924", "Si -1.397 2.864 36.160", "B -0.064 4.274 36.994", "Ni -4.343 2.385 37.802", "Ni -4.570 5.557 40.183", "Ni -4.879 6.071 42.749", "Ni -4.921 2.700 40.286", "Si -5.651 4.181 38.667", "Si -2.759 2.350 39.446", "Si -3.775 4.140 41.832", "Si -6.635 5.797 41.181", "Ni -4.548 2.158 42.810", "Ni -7.756 4.328 37.606", "Ni -7.698 0.417 38.008", "Ni -7.431 3.793 40.198", "Ni -7.772 4.379 42.733", "Ni -7.750 1.071 40.353", "Si -8.592 2.420 38.645", "Si -5.671 0.759 39.214", "Si -6.655 2.456 41.894", "Si -9.569 4.092 41.166", "Ni -7.462 0.476 42.818", "Si -11.516 2.183 33.191", "Si -9.632 3.353 34.031", "Si -9.771 3.480 36.406", "Si -7.714 2.215 33.253", "Si -5.776 3.341 34.011", "Si -6.066 3.291 36.364", "Si -3.758 4.402 36.755", "Si -9.669 5.524 33.140", "Si -7.718 6.593 33.883", "Si -7.978 6.079 36.132", "Si -5.908 0.956 36.759", "Ni -10.067 5.589 37.670", "Ni -10.361 2.184 40.178", "Ni -10.661 2.725 42.738", "Ni -10.729 5.990 40.250", "Si -11.377 0.794 38.592", "Si -8.575 5.654 39.474", "Si -9.571 0.780 41.833", "Si -0.863 2.477 41.175", "Ni -10.330 5.475 42.806", "Ni -1.904 1.000 37.554", "Ni -1.935 3.793 37.986", "Ni -1.632 0.482 40.182", "Ni -1.995 1.056 42.731", "Ni -1.929 4.429 40.344", "Si -2.819 5.792 38.644", "Si -11.438 4.048 39.130", "Si -0.883 5.806 41.899", "Si -3.771 0.788 41.170", "Ni -1.680 3.816 42.818", "Ni -7.445 3.816 45.292", "Ni -7.771 4.393 47.809", "Ni -7.778 1.056 45.344", "Si -8.561 2.419 43.699", "Si -5.677 0.760 44.387", "Si -6.655 2.452 46.925", "Si -9.545 4.124 46.231", "Ni -7.446 0.483 47.874", "Ni -7.432 3.800 50.318", "Ni -7.768 4.382 52.898", "Ni -7.777 1.065 50.390", "Si -8.559 2.417 48.749", "Si -5.670 0.745 49.479", "Si -6.653 2.451 52.013", "Si -9.540 4.118 51.316", "Ni -7.439 0.478 52.964", "Ni -4.557 5.490 45.279", "Ni -4.887 6.062 47.803", "Ni -4.882 2.730 45.348", "Si -5.671 4.092 43.695", "Si -2.779 2.416 44.388", "Si -3.769 4.126 46.926", "Si -6.661 5.791 46.228", "Ni -4.557 2.154 47.874", "Ni -4.547 5.467 50.320", "Ni -4.881 6.049 52.898", "Ni -4.891 2.731 50.390", "Si -5.670 4.085 48.749", "Si -2.783 2.411 49.484", "Si -3.766 4.118 52.013", "Si -6.653 5.785 51.316", "Ni -4.552 2.145 52.964", "Ni -10.332 2.147 45.274", "Ni -10.659 2.729 47.809", "Ni -10.662 6.056 45.349", "Si -11.447 0.748 43.697", "Si -8.563 5.742 44.384", "Si -9.546 0.791 46.927", "Si -0.883 2.458 46.234", "Ni -10.327 5.486 47.876", "Ni -10.321 2.134 50.323", "Ni -10.656 2.715 52.898", "Ni -10.664 6.065 50.391", "Si -11.442 0.751 48.749", "Si -8.556 5.745 49.483", "Si -9.540 0.784 52.013", "Si -0.879 2.451 51.316", "Ni -10.326 5.479 52.964", "Ni -1.666 0.484 45.296", "Ni -1.998 1.059 47.812", "Ni -1.998 4.397 45.346", "Si -2.784 5.759 43.702", "Si -11.449 4.081 44.390", "Si -0.879 5.787 46.932", "Si -3.766 0.796 46.231", "Ni -1.674 3.816 47.878", "Ni -1.659 0.467 50.319", "Ni -1.994 1.048 52.898", "Ni -2.004 4.398 50.391", "Si -2.786 5.751 48.751", "Si -11.444 4.080 49.481", "Si -0.879 5.785 52.013", "Si -3.766 0.784 51.316", "Ni -1.665 3.812 52.964"]}, "notes_on_the_results": {"warnings": ["In r²SCAN a site in the third atomic layer of Si is only 0.01 eV over the interface's lowest and gives a shift of +0.31 eV, so the shift hangs on which is taken.", "At the interface, the lowest site is a distorted one only at the higher density, and the lower density's values take an undistorted one.", "In r²SCAN a site about halfway to the interior of Si differs from the like site there by −0.29 eV, so that reference depends on its depth or its neighbours."]}, "run_times": ["r²SCAN relaxation in our DFT code, 35 runs (226 to 227 atoms): 222 to 640 s each on 16 vCPUs (AMD EPYC).", "search of the dopant's sites with the learned potential PET-MAD (226 atoms): 1,144 s on 16 vCPUs (AMD EPYC).", "r²SCAN single point in our DFT code, 26 runs (2 to 226 atoms): 3 to 934 s each on 16 vCPUs (AMD EPYC).", "HSE06 single point in our DFT code, 7 runs (226 atoms): 206 to 592 s each on 32 vCPUs (AMD EPYC).", "HSE06 single point in our DFT code, 5 runs (226 atoms): 401 to 1,020 s each on 16 vCPUs (AMD EPYC, Intel Xeon).", "run in our DFT code that needed a larger machine (226 atoms): 783 s on 16 vCPUs (AMD EPYC).", "r²SCAN relaxation in our DFT code, 5 runs (452 atoms): 610 to 939 s each on 32 vCPUs (AMD EPYC).", "r²SCAN single point in our DFT code, 5 runs (452 atoms): 353 to 1,067 s each on 32 vCPUs (AMD EPYC).", "r²SCAN band edges of a bulk crystal in our DFT code, 2 runs (2 atoms): 5 s each on 16 vCPUs (AMD EPYC).", "HSE06 band edges of a bulk crystal in our DFT code (2 atoms): 7 s on 16 vCPUs (AMD EPYC)."]}